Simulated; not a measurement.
{"formula": "Hg2(AsO4)F", "space_group": "C2/c", "property": "point defect", "of": {"defect": "Li on Hg's site", "site": ["Hg", "8f", 0.1518, 0.3871, 0.8414]}, "method": {"name": "HSE06 supercell at one k-point, with the atoms held where r²SCAN left them after a search in PBEsol, and corrected for its size", "program": "VASP 6.6.1, with our DFT code for the band gap and the permittivities, and pydefect 0.10.1 for the correction", "known_error": "Only two deep acceptors' levels were checked, which were 0.06 and 0.13 eV deeper than measured; it binds localised holes less deeply than our study in r²SCAN, by up to 2 eV in the widest gaps."}, "notes": ["Charges from +1 to −1 were calculated, in a supercell of 96 atoms whose images lie 11.8 Å apart. There, at one mean-value k-point, away from Γ, VASP relaxed eleven defect structures with PBEsol, and then, with r²SCAN, the best at each charge that the defect held. A relaxation stops, often at its first step in the second functional, once it is predicted to gain under 4 meV more in the first or 8 meV in the second, and that gain is counted. One that runs out of steps may have up to 50 meV left. The size correction (after Kumagai and Oba) uses a static permittivity of 10.7 to 15.9 by axis. Of two sites it is on the one that is lowest at a charge of −1, by 0.03 eV in PBEsol. Its other charges were started only there, and on another site its levels may differ.", "Only the nearest neighbours are listed, so longer bonds may be left out.", "The remaining notes are on the crystal's structure and ground state.", "The gap in r²SCAN is typically 20 to 30% too narrow, by our tests."], "caution": "Some of these results are doubtful; see the notes after them.", "structure": {"cell": {"a": 14.915, "b": 6.748, "c": 11.815, "beta": 124.04}, "sites": [["Hg", "8f", 0.0527, 0.2473, 0.4868], ["Hg", "8f", 0.1518, 0.3871, 0.8414], ["As", "8f", 0.1777, 0.1076, 0.3053], ["O", "8f", 0.0852, 0.0593, 0.1381], ["O", "8f", 0.1358, 0.2995, 0.3575], ["O", "8f", 0.1878, 0.0847, 0.904], ["O", "8f", 0.2034, 0.3414, 0.6752], ["F", "8f", 0.0124, 0.4147, 0.8913]], "relaxed_in": "r²SCAN", "starting_structure": "a guess, made by putting other elements into another crystal's structure, and relaxing or resizing it with learned potentials"}, "values": {"host_band_gap_eV": 2.21, "stable_charges": [0, -1], "further_charges_may_be_stable": true, "transition_levels": [{"charges": "0/-1", "above_valence_band_eV": null, "below_conduction_band_eV": null}]}, "ground_state": {"method": "r²SCAN", "program": "our DFT code", "energy_above_hull_meV_per_atom": 0, "magnetic_order": "none"}, "notes_on_the_results": {"notes": ["VASP then ran HSE06 on two of the defect's structures and on the perfect cell, with the atoms held. Those are the states that were stable in r²SCAN or might become so, and the hybrid hasn't tested any other charge. The valence-band top is the perfect cell's highest level, moved by r²SCAN's step from its k-point to the true top, and the gap of 2.2 eV is HSE06's by our DFT code. These values leave out spin–orbit coupling, which narrows the ground state's gap by 0.05 eV.", "As the Fermi level rises through the gap, the defect's charge goes from 0 to −1. (0/−1) isn't settled: at a charge of 0, the study in r²SCAN, with self-interaction taken out, traps its hole, and the hybrid binds it less than that study does, and by under 0.6 eV if at all, on a structure from that study. It isn't known whether the defect can turn positive.", "Counting from the valence-band top, the study from r²SCAN's energies, in the same gap, has (0/−1) at 0.74 eV. That study's energy at a charge of 0 isn't plain r²SCAN's, whose self-interaction tends to spread a carrier. The trapped hole's energy is taken from its orbital, as calculated in the same structure without that carrier.", "At a charge of −1, it has 2 F at 2.00 to 2.05 Å and 4 O at 2.06 to 2.70 Å, where Hg had 4 O at 2.13 to 2.60 Å and 2 F at 2.46 Å, and lies 0.4 Å off the site.", "With self-interaction taken out, the study in r²SCAN traps a hole 0.74 eV from the valence-band top, at a charge of 0. Methods can differ by half an eV or more on such a carrier, even on one structure.", "These further numbers aren't settled. A state at a charge of 0 isn't counted, since a carrier is bound less than in r²SCAN with its self-interaction taken out. If it is counted, then by HSE06's own states, at 0 and −1, (0/−1) lies 0.36 eV above the valence-band top.", "No starting structure put a second hole into the first one's distortion, so a state with two may lie lower than any here, which would deepen its level or add one."]}, "run_times": {"this_property": ["Our DFT code, r²SCAN single point (32 atoms, 24 k-points): 27 s on 4 vCPUs (Intel Xeon).", "Our DFT code, r²SCAN single point (32 atoms, 72 k-points): 18 s on 16 vCPUs (Intel Xeon).", "Our DFT code, HSE06 single point with band energies (32 atoms, 45 k-points, bands at 1 k-point): 8.7 min on 32 vCPUs (Intel Xeon).", "Our DFT code, r²SCAN single point with band energies (32 atoms, 45 k-points, bands at 4 k-points): 13 s on 16 vCPUs (AMD EPYC).", "Our DFT code, r²SCAN DFPT Γ-point phonons, permittivity and Born charges with their ground state (32 atoms, 60 k-points, further k-points of its own for the field's response): 14 min on 16 vCPUs (Intel Xeon).", "pydefect, finite-size charge corrections, 18 runs: 2 to 4 s each on 4 vCPUs, summing to 40 s.", "Its runs, timed or not, include those on the perfect crystal, and the semilocal search for the defect's structures."]}}